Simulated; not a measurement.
{"formula": "Sc2AgAu2Zn3", "space_group": "P-4m2", "property": "plasma frequency and Fermi velocity", "method": {"name": "r²SCAN", "program": "The DFT code and BoltzTraP2 26.3.1", "known_error": "In our tests on 28 metals, its plasma frequencies missed the measured ones by 13% in the median and were mostly too high, most of all in the magnets Fe and FeSn, at 1.7 and 2.6 times the measured."}, "notes": ["BoltzTraP2 interpolated the bands from 356 irreducible k-points. The sums over the Fermi surface are at 300 K, without spin–orbit coupling. The plasma frequency is Drude's, unscreened. All electrons are taken to have one mean free path λ, which isn't calculated. Correlations that make electrons heavier are left out."], "structure": {"cell": {"a": 4.569, "c": 6.493}, "sites": [["Sc", "2g", 0, 0.5, 0.2534], ["Ag", "1a", 0, 0, 0], ["Au", "1b", 0.5, 0.5, 0], ["Au", "1d", 0, 0, 0.5], ["Zn", "1c", 0.5, 0.5, 0.5], ["Zn", "2g", 0, 0.5, 0.7438]], "relaxed_in": "r²SCAN", "starting_structure": "a calculated one from the Open Quantum Materials Database"}, "values": {"plasma_frequency_eV": 4.92, "rms_fermi_velocity_1e5_m_per_s": 5.7, "resistivity_times_mean_free_path_1e-16_ohm_m2": 12.6, "lowest_plasma_frequency_eV": 4.79, "highest_plasma_frequency_eV": 4.98, "resistivity_times_mean_free_path_along_best_axis_1e-16_ohm_m2": 12.2, "resistivity_times_mean_free_path_along_worst_axis_1e-16_ohm_m2": 13.5}, "ground_state": {"method": "r²SCAN", "program": "dft", "energy_above_hull_meV_per_atom": 45, "magnetic_order": "none"}, "notes_on_the_results": {"notes": ["The plasma frequency is 4.98 eV in the ab plane and 4.79 along c, with a root mean square of 4.92. On their own k-mesh, these sums have 0.48 states per eV and atom at the Fermi level.", "The resistivity times λ is 12.2 × 10⁻¹⁶ Ω m² in the ab plane and 13.5 along c, with a harmonic mean of 12.6."]}, "run_times": {"this_property": ["r²SCAN single point with band energies, 2 runs (8 atoms, 360 k-points): 20 s (bands at 60 k-points) and 28 s (bands at 144 k-points) on 4 vCPUs (AMD EPYC).", "r²SCAN single point with band energies, 3 runs (8 atoms, 360 k-points): from 12 s (bands at 356 k-points) to 21 s (bands at 320 k-points) on 16 vCPUs (AMD EPYC), summing to 54 s.", "BoltzTraP2, band interpolation and Boltzmann transport, 3 runs (8 atoms, 6 bands): from 6 s (60 irreducible k-points) to 8 s (144 irreducible k-points) on 4 vCPUs (AMD EPYC), summing to 21 s.", "Together these used 19 vCPU-minutes."]}}